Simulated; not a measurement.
{"formula": "La4RhSe3", "space_group": "Cmmm", "property": "optical response and colour of a metal", "method": {"name": "r²SCAN+rVV10", "program": "dft", "known_error": "In our tests on 21 metals, its reflectance near 633 nm missed the measured one by 4 percentage points in the median, but by 19 to 28 in copper, TiN and AuAl₂, and in an earlier test by 38 in VN."}, "notes": ["The spectrum is that of independent particles, without local fields or spin–orbit coupling. The free electrons' damping isn't calculated, but taken as 0.1 eV. The transitions between bands are smeared by 0.1 eV, and their lifetimes, which would smooth peaks and dips, are left out.", "A reflectance is a flat surface's at normal incidence, and the colour is that of its mirror reflection in daylight. They and ε are means over polarisations. The film is free-standing and has that mean ε, and the sunlight is AM1.5G. The sphere is far smaller than the wavelength, and a value for a range is a mean over photon energy. The dip is the lowest clear local minimum from 390 to 750 nm, and its place is only rough.", "r²SCAN+rVV10 misplaces the f levels of La, so the transitions from or to them are unreliable.", "The lowest plasmon is taken as the first energy at which ε₁ rises through zero with an ε₂ under 2, or under 5 if that zero is sharp. The strongest peak of energy loss can lie far higher. Over 8 eV ε₁ often grazes zero, so the plasmon can be many eV wide, and another zero could have counted. Its energy hasn't been tested against measurement."], "values": {"unscreened_plasma_energy_of_free_electrons_eV": 2.51, "least_unscreened_plasma_energy_over_polarisations_eV": 1.87, "polarisation_of_plasmon_and_onset": "along c", "lowest_plasmon_eV": 11.52, "interband_onset_eV": null, "reflectance_percent": {"450 nm": 34, "550 nm": 25, "633 nm": 28, "650 nm": 29}, "permittivity_at_633_nm": {"ε1": 4.3, "ε2": 6.4}, "dip_in_reflectance": {"wavelength_nm": 550, "reflectance_percent": 25}, "interband_ε2": {"0.5 eV": 33, "0.75 eV": 19, "1 eV": 9.9, "1.25 eV": 6.4, "1.5 eV": 7.1, "2 eV": 6.2, "3 eV": 7.1, "5 eV": 8.8}, "colour_CIELAB": {"L*": 59, "a*": 5, "b*": -8, "C*": 9}, "sunlight_absorbed_by_an_opaque_piece_percent": 62, "daylight_through_a_10_nm_film_percent": 56, "width_of_hyperbolic_range_eV": 0.0, "absorption_of_a_small_sphere_in_water_um2_per_um3": {"400 to 700 nm": 14, "700 to 1350 nm": 12}, "mean_interband_ε2_from_800_to_2500_nm": 13}, "structure": {"cell": {"a": 8.654, "b": 12.368, "c": 4.199}, "sites": [["La", "4g", 0.2762, 0, 0], ["La", "4j", 0, 0.2497, 0.5], ["Rh", "2c", 0.5, 0, 0.5], ["Se", "2d", 0, 0, 0.5], ["Se", "4e", 0.25, 0.25, 0]], "relaxed_in": "r²SCAN+rVV10", "starting_structure": "a calculated one from the Alexandria database"}, "ground_state": {"method": "r²SCAN+rVV10", "program": "dft", "energy_above_hull_meV_per_atom": 44, "magnetic_order": "none"}, "notes_on_the_results": {"notes": ["The free electrons' plasma energy is 2.51 eV (2.3 along a, 1.9 along b and 3.2 along c). The plasmon is given for light polarised along c, where the crystal conducts best. That polarisation's ε₁ first rises through zero at 1.38 eV, but with an ε₂ of 5.0 that is too damped to count as a plasmon. The lowest zero that is sharp, or has little loss, is the plasmon at 11.52 eV.", "Up to 8 eV, the mean ε₂ of the transitions between bands has local peaks of 9.0 at 2.7 eV and 9.5 at 5.4 eV. For light polarised along c, the ε₂ of the transitions between bands is already over 1 at 0.3 eV, the lowest energy that is looked at, so no onset is given. A clear window, in which it stays under 1 just above the plasmon, is looked for only where the plasmon lies under 5 eV.", "At 633 nm, depending on the polarisation, it reflects 33% along a, 26% along b and 26% along c, a contrast of 7 points.", "Between 0.5 and 5 eV, a small sphere of it in water absorbs with its most prominent peak at 1.20 eV, where its cross-section for each volume is 19 μm² per μm³ and ε is −2.6 + 4.4i for the polarisation that absorbs most. By 5 eV that cross-section has risen further, to 36. The sphere's plasmon needs ε₁ near −3.5 and a small ε₂.", "From 5.65 eV to 6.77 eV, ε₁ is negative for one polarisation and positive for another, and that is the widest of several such stretches. But to count as hyperbolic it has to be larger in size than ε₂ in both, and no such range is 0.05 eV wide. Within that stretch it comes nearest at 6.52 eV, where ε is −1.2 + 7.0i along a, 1.2 + 7.2i along b and −0.76 + 6.9i along c."]}, "run_times": {"this_property": ["r²SCAN+rVV10 single point with independent-particle optics (8 atoms, 288 k-points, 144-point k-mesh for the optics, 171 bands, k·p interpolation between the k-points): 3.0 min on 4 vCPUs (Intel Xeon)."]}}